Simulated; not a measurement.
{"formula": "W2C", "space_group": "Pbcn", "property": "dilute substitutional solute", "of": {"solute": "Pt"}, "method": {"name": "r²SCAN supercell, relaxed in a fixed cell and corrected for its strain", "program": "dft", "known_error": "In pure non-magnetic metals, plain r²SCAN missed 22 measured heats of solution by 0.13 eV on average and up to 0.5, 32 changes of volume by 0.6 Å³ and up to 3.8, with transition metals' the worst, and 18 bindings with a vacancy by 0.07 eV and up to 0.2, and all three heats at saturation were 0.3 to 0.7 eV too high; no compound was checked."}, "notes": ["One atom of Pt took the place of one of W or C in a supercell of 48 atoms that repeats every 9.3 Å, and the atoms were relaxed in the fixed cell. Each of two unlike sites was calculated.", "No site between the atoms was calculated. Each relaxation kept its starting symmetry, so a lower form with less would have been missed. Zero-point motion and the entropy of vibrations are left out.", "The values leave out spin–orbit coupling."], "values": {"replaces": "W", "heat_of_solution_from_its_element_eV": 1.58, "chemical_potential_of_the_replaced_atom_for_that_heat_from_its_element_eV": 0.0, "heat_of_solution_at_saturation_eV": 2.1, "change_of_volume_Å3_per_solute_atom": 1.7}, "structure": {"cell": {"a": 4.716, "b": 6.079, "c": 5.207}, "sites": [["W", "8d", 0.244, 0.1232, 0.0811], ["C", "4c", 0, 0.3788, 0.25]], "relaxed_in": "r²SCAN", "starting_structure": "a calculated one from the Materials Project"}, "ground_state": {"method": "r²SCAN", "program": "dft", "energy_above_hull_meV_per_atom": 110, "magnetic_order": "none"}, "notes_on_the_results": {"notes": ["Its heat of solution on W is 1.58 eV, counted from fcc Pt (space group Fm-3m). That is for the growth of the host that favours the solute most, with a chemical potential, counted from the element at 0 K, of 0.00 eV for W, in equilibrium with solid WC from the Materials Project. It would be 5.04 eV on C, in the growth that favours each. At saturation the heat on W is 2.10 eV, with chemical potentials, counted from the elements at 0 K, of −0.52 eV for Pt and 0.00 eV for W, in equilibrium with solid WC from the Materials Project and solid WPt₂ from the Materials Project. The higher that is, the less dissolves. The host lies 110 meV per atom above its competing phases, which set the chemical potentials. Its own atoms' are on average that much higher, and one element's may be several times that, which would shift the heats.", "Relaxing moves the nearest atoms: 3 C by 0.02 Å outwards on average. By the cell's stress and the host's bulk modulus, each atom of Pt would swell the crystal by 1.7 Å³, or 14% of a mean atom's volume. The Pt has next to no moment."]}, "run_times": {"this_property": ["Choice of a supercell: 2 s on 16 vCPUs (AMD EPYC).", "r²SCAN single point, 7 runs: from 10 s (12 atoms, 1,024 k-points) to 3.8 min (48 atoms, 256 k-points) on 16 vCPUs (AMD EPYC), summing to 8.9 min.", "r²SCAN relaxation in a fixed cell, 4 runs (48 atoms, 3×3×3 k-mesh): from 39 s (4 steps) to 2.6 min (8 steps) on 16 vCPUs, summing to 5.2 min.", "Together these used 3.8 vCPU-hours.", "Its runs, timed or not, include those on the perfect crystal, but not any shared ones behind its elements' energies and its competing phases."]}}